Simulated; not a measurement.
{"formula": "RbAg2AsS4", "space_group": "I222", "property": "electric field gradients and quadrupole couplings", "method": {"name": "r²SCAN+rVV10", "program": "dft", "known_error": "In our tests on 74 crystals, 83 quadrupole couplings of various elements lay typically 10% from the measured ones, and within 25% four times in five, though small ones can be far off."}, "notes": ["The gradients are for atoms at rest. Vzz is the tensor's principal value of largest size. A coupling is the size of eQVzz/h, for the isotope's tabulated quadrupole moment Q (Stone, IAEA, INDC(NDS)-0833, 2021).", "The remaining notes are on the crystal's structure and ground state.", "r²SCAN+rVV10 puts Cu's and Ag's filled d levels too high, so such a compound's gap is typically 0.6 to 1.1 eV too narrow, and can close."], "caution": "Some of these results are doubtful; see the notes after them.", "structure": {"cell": {"a": 6.648, "b": 7.01, "c": 8.249}, "sites": [["Rb", "2a", 0, 0, 0], ["Ag", "4j", 0, 0.5, 0.197], ["As", "2c", 0, 0, 0.5], ["S", "8k", 0.1875, 0.1844, 0.3497]], "relaxed_in": "r²SCAN+rVV10", "starting_structure": "a calculated one from the Alexandria database"}, "values": {"sites": {"Rb": {"Vzz_1e21_V_per_m2": 0.42, "asymmetry": 0.85, "isotope": "87Rb", "quadrupole_coupling_size_MHz": 1.35, "highest_NQR_line_MHz": 0.754}, "Ag": {"Vzz_1e21_V_per_m2": -13.5, "asymmetry": 0.35}, "As": {"Vzz_1e21_V_per_m2": -1.02, "asymmetry": 0.75, "Vzz_axis": "along a", "isotope": "75As", "quadrupole_coupling_size_MHz": 7.65, "highest_NQR_line_MHz": 4.17}, "S": {"Vzz_1e21_V_per_m2": 20.6, "asymmetry": 0.54, "isotope": "33S", "quadrupole_coupling_size_MHz": 34.5, "highest_NQR_line_MHz": 18.1}}}, "ground_state": {"method": "r²SCAN+rVV10", "program": "dft", "energy_above_hull_meV_per_atom": 0, "magnetic_order": "none"}, "notes_on_the_results": {"notes": ["By Löwdin's projections, As's p orbital along the axis of Vzz holds 0.92 electrons, and the two across it 0.91 each on average. These counts move charge from anions to cations, so they compare only between sites with like neighbours, and to about 0.03 electron. In our tests an imbalance of under 0.2 electron followed the gradient poorly.", "Where the asymmetry is near 1, Vzz's sign and axis say little."]}, "run_times": {"this_property": ["r²SCAN+rVV10 single point with electric field gradients (8 atoms, 192 k-points): 21 s on 4 vCPUs (Intel Xeon).", "r²SCAN+rVV10 single point (8 atoms, 192 k-points): 29 s on 4 vCPUs (Intel Xeon).", "Together these used 3.3 vCPU-minutes."]}}